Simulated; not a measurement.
{"formula": "Fe3Al2Si3O12", "space_group": "Ia-3d", "property": "the elastic constants, and the bulk, shear and Young's moduli", "method": {"name": "small strains, starting from the crystal as relaxed in BEEF-vdW", "program": "VASP 6.6.1", "run_in": "BEEF-vdW", "as_run": ["VASP strained the relaxed crystal, in BEEF-vdW."], "in_general": "The cell is strained slightly along each independent direction, its atoms are relaxed, and the elastic constants are read from the stresses, in the ground state's own method and magnetic order. The moduli are Hill's means for a dense polycrystal at 0 K. They say how a perfect crystal gives at first, and nothing of when it yields or breaks. Our DFT code, VASP or ABINIT gives the forces and stresses, and our own scripts fit the constants to them. Outside our DFT code they also relax the atoms, and they correct VASP's stress for its cutoff."}, "notes": ["VASP strained the relaxed crystal, in BEEF-vdW."], "structure": {"cell": {"a": 11.675}, "sites": [["Fe", "24c", 0.125, 0, 0.25], ["Al", "16a", 0, 0, 0], ["Si", "24d", 0.375, 0, 0.25], ["O", "96h", 0.0341, 0.0474, 0.6528]], "relaxed_in": "BEEF-vdW", "starting_structure": "a measured one from the Crystallography Open Database"}, "values": {"bulk_modulus_in_GPa": null, "shear_modulus_in_GPa": null, "Young's_modulus_in_GPa": null}, "notes_on_the_results": {"notes": ["Stiffness: no result. A strained cell's calculation didn't finish."]}, "run_times": {"this_calculation": ["The learned potential PET-OMat, finite-difference Hessian to precondition DFT's relaxation, 2 runs (80 atoms): 40 to 42 s each on 4 vCPUs (AMD EPYC).", "VASP, BEEF-vdW relaxation in a fixed cell for the elastic constants, unfinished (80 atoms, 5×5×5 k-mesh, spin-polarised): 5.0 h on 32 vCPUs (AMD EPYC).", "Together these used 160 vCPU-hours."]}}